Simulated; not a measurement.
{"material": "Ru(0001) on YF₃(010) (β-YF₃ structure)", "family": "metal films on oxides and halides", "design": {"metal": "Ru(0001)", "substrate": "YF3(010)"}, "interface": "Ru(0001) on YF₃(010) (β-YF₃ structure)", "metal_structure": "hcp", "model": "A clean film on a clean face, at 0 K. It is strained to a common cell with at least six of its atoms to a layer, and never to a smaller one or a multiple of that, even where the two lattices match, so it usually meets the face at many different sites. The work of adhesion is the work to part them, or twice the metal's surface energy if that is less. The contact angle follows from it by the Young–Dupré equation.", "method": "r²SCAN+rVV10 with PAW at 450 eV, in the DFT code. The learned potential PET-MAD searched for the face's reconstruction and the film's placing, and DFT relaxed the lowest that it found, with the ceramic's lower half held and the film's outer layers rigid. There is no dipole correction. Each material's crystal and surface energy, and an insulator's band edges, were calculated once beforehand, and aren't among this design's timed runs.", "check_against_measurements": {"summary": "The work of adhesion was compared with published wetting, mostly read at second hand (Harding 1970, Ogino 1973, Li 1992, Gladkikh 2015, and others). Nearly all is of liquid drops, whose works were divided by 0.78, the median ratio of the liquids' measured tensions to the calculated surface energies. On 46 pairs, changes were 0.73 J/m² off, against 0.84 for predicting none, but changes of substrate alone were no better than predicting none, and Fe, Co and Ni on silica came out about 1 J/m² too low. So the least change is supported only for a change of metal. A single contact angle, fitted to all pairs, does better, at 0.60. Pairs that reacted in the laboratory were left out, though some are allowed here, such as Ti on MgO. The angle was not scored, and the height and the barrier are unchecked. Three pairs that were found later, on Y₂O₃ and BaTiO₃, were missed by 0.4 to 0.6 J/m², and leave those figures nearly as they are. Only 16 of the listed crystals were compared, so the rest are unchecked, as are films of Sb, Bi and compounds.", "properties": {"work of adhesion": {"bar": "missed, with an error in a change of 0.73 J/m² where at most 0.45 was allowed, and 73% of signs right where 80% were needed", "least_change_taken_as_resolved": "0.8 J/m²"}}, "failed": {"a work of adhesion's change between two substrates": "an error in a change of 0.68 J/m², against a bar of 0.45 and 0.60 for predicting no change"}}, "known_limit": "The work to part is the strained film's, while the metal's surface energy is the unstrained one. The contact angle, the cap on the work of adhesion and any interface energy therefore mix the two, and may be biased where the strain changes the film's area by over 5%, as it does in this cell. The size of that bias wasn't calculated.", "work_of_adhesion_J_per_m2": 0.46, "work_to_part_J_per_m2": 0.46, "work_to_part_before_sides_relax_J_per_m2": 0.49, "work_to_part_by_PET_MAD_J_per_m2": 0.11, "given_back_as_sides_relax_J_per_m2": {"film": 0.01, "ceramic": 0.02}, "contact_angle_degrees": 149, "metal_surface_energy_J_per_m2": 3.24, "ceramic_surface_energy_mean_of_both_faces_J_per_m2": 0.81, "first_layer_above_highest_ceramic_atom_angstrom": 2.48, "first_layer_to_nearest_ceramic_atom": {"Ru–F": {"least_angstrom": 2.46, "mean_angstrom": 2.95, "film_atoms": 14, "film_atoms_near_the_least": 5, "near_means_within_angstrom": 0.35}, "Ru–Y": {"least_angstrom": 3.86, "mean_angstrom": 4.04, "film_atoms": 14, "film_atoms_near_the_least": 12, "near_means_within_angstrom": 0.35}}, "in_the_top_angstrom_of_a_cell_of_the_bare_face": "2 F", "area_angstrom2": 83.0, "film_principal_strains": [0.0119, -0.069], "angle_as_laid_between_film_shortest_in_plane_bond_and_face_shortest_repeat_degrees": 32.1, "k_mesh": [6, 2, 1], "electron_barrier_with_HSE06_edges_eV": 4.05, "ceramic_HSE06_gap_on_its_mesh_eV": 10.32, "barrier_range_over_the_middle_atoms_eV": 0.08, "barrier_definition": "The bulk's HSE06 conduction edge, lined up on the electrostatic potential at the slab's middle atoms, less the slab's r²SCAN+rVV10 Fermi level. The range is the span of those atoms' line-ups. That span is between single sites of a thin, relaxed slab, and isn't the mean's error. In 173 test designs the innermost atoms alone moved the mean by at most about 0.25 eV.", "bulk_HSE06_and_r2SCAN_edges_seconds_on_16_CPUs": 31, "crystals": ["YF₃ is indexed in Pnma, with a = 6.364 Å, b = 6.838 Å, c = 4.347 Å, as DFT relaxed it. It started from the Crystallography Open Database's entry 4124705, which PET-MAD relaxed first."], "structure_relaxed_by_PET_MAD": {"cell_angstrom": [[4.347, 0.0, 0.0], [0.0, 19.093, 0.0], [0.0, 0.0, 32.725]], "elements": ["F", "F", "F", "F", "F", "F", "Y", "Y", "Y", "Y", "Y", "Y", "F", "F", "F", "F", "F", "F", "F", "F", "F", "F", "F", "F", "F", "F", "F", "F", "F", "F", "Y", "Y", "Y", "Y", "Y", "Y", "F", "F", "F", "F", "F", "F", "F", "F", "F", "F", "F", "F", "F", "F", "F", "F", "F", "F", "Y", "Y", "Y", "Y", "Y", "Y", "F", "F", "F", "F", "F", "F", "F", "F", "F", "F", "F", "F", "F", "F", "F", "F", "F", "F", "Y", "Y", "Y", "Y", "Y", "Y", "F", "F", "F", "F", "F", "F", "F", "F", "F", "F", "F", "F", "Ru", "Ru", "Ru", "Ru", "Ru", "Ru", "Ru", "Ru", "Ru", "Ru", "Ru", "Ru", "Ru", "Ru", "Ru", "Ru", "Ru", "Ru", "Ru", "Ru", "Ru", "Ru", "Ru", "Ru", "Ru", "Ru", "Ru", "Ru", "Ru", "Ru", "Ru", "Ru", "Ru", "Ru", "Ru", "Ru", "Ru", "Ru", "Ru", "Ru", "Ru", "Ru", "Ru", "Ru", "Ru", "Ru", "Ru", "Ru", "Ru", "Ru", "Ru", "Ru", "Ru", "Ru", "Ru", "Ru"], "positions_angstrom": [[3.74, 1.011, 5.5], [3.74, 7.376, 5.5], [3.74, 13.74, 5.5], [2.777, 4.194, 5.5], [2.777, 10.558, 5.5], [2.777, 16.922, 5.5], [3.997, 5.563, 6.757], [3.997, 11.927, 6.757], [3.997, 18.291, 6.757], [2.52, 2.38, 6.757], [2.52, 8.745, 6.757], [2.52, 15.109, 6.757], [0.452, 3.318, 6.714], [0.452, 9.683, 6.714], [0.452, 16.047, 6.714], [1.718, 0.136, 6.714], [1.718, 6.5, 6.714], [1.718, 12.865, 6.714], [2.73, 4.236, 8.074], [2.73, 10.6, 8.074], [2.73, 16.964, 8.074], [3.788, 1.054, 8.074], [3.788, 7.418, 8.074], [3.788, 13.782, 8.074], [1.644, 2.139, 8.891], [1.644, 8.503, 8.891], [1.644, 14.868, 8.891], [0.527, 5.321, 8.892], [0.527, 11.685, 8.892], [0.527, 18.05, 8.892], [0.281, 0.831, 10.19], [0.281, 7.196, 10.19], [0.281, 13.56, 10.19], [1.89, 4.013, 10.19], [1.89, 10.378, 10.19], [1.89, 16.742, 10.19], [3.969, 3.042, 10.198], [3.969, 9.407, 10.198], [3.969, 15.771, 10.198], [2.55, 6.225, 10.198], [2.55, 12.589, 10.198], [2.55, 18.953, 10.198], [0.514, 5.308, 11.468], [0.514, 11.672, 11.468], [0.514, 18.037, 11.468], [1.66, 2.126, 11.468], [1.66, 8.49, 11.468], [1.66, 14.855, 11.468], [3.846, 1.048, 12.387], [3.843, 7.408, 12.382], [3.843, 13.77, 12.384], [2.678, 4.225, 12.382], [2.681, 10.587, 12.384], [2.675, 16.954, 12.388], [4.083, 5.506, 13.618], [4.087, 11.868, 13.619], [4.083, 18.234, 13.622], [2.431, 2.321, 13.622], [2.437, 8.686, 13.619], [2.435, 15.05, 13.621], [0.369, 3.3, 13.662], [0.378, 9.659, 13.657], [0.368, 16.023, 13.655], [1.805, 0.115, 13.653], [1.806, 6.478, 13.66], [1.804, 12.836, 13.656], [2.693, 4.209, 14.954], [2.711, 10.555, 14.964], [2.706, 16.926, 14.974], [3.81, 1.022, 14.973], [3.827, 7.394, 14.96], [3.815, 13.736, 14.965], [1.618, 2.116, 15.81], [1.637, 8.469, 15.82], [1.616, 14.832, 15.79], [0.535, 5.303, 15.814], [0.555, 11.642, 15.808], [0.554, 18.028, 15.783], [0.285, 0.805, 17.094], [0.295, 7.174, 17.089], [0.294, 13.513, 17.083], [1.875, 4.0, 17.074], [1.892, 10.341, 17.086], [1.861, 16.702, 17.084], [3.906, 3.057, 17.151], [3.928, 9.384, 17.176], [3.923, 15.736, 17.159], [2.614, 6.223, 17.149], [2.618, 12.537, 17.152], [2.553, 18.976, 17.182], [0.633, 5.37, 18.383], [0.614, 11.635, 18.366], [0.486, 18.013, 18.283], [1.556, 2.221, 18.364], [1.589, 8.492, 18.391], [1.623, 14.79, 18.312], [3.37, 15.31, 20.825], [5.536, 13.95, 20.791], [3.361, 18.003, 20.814], [5.546, 16.65, 20.829], [3.374, 20.701, 20.824], [5.544, 19.368, 20.831], [3.358, 23.442, 20.809], [5.538, 22.063, 20.776], [3.362, 26.18, 20.809], [5.523, 24.815, 20.75], [3.36, 28.949, 20.81], [5.519, 27.555, 20.724], [3.361, 31.676, 20.816], [5.528, 30.305, 20.759], [4.041, 16.649, 22.936], [6.214, 15.288, 22.918], [4.042, 19.375, 22.934], [6.222, 18.011, 22.916], [4.046, 22.101, 22.913], [6.214, 20.74, 22.915], [4.041, 24.831, 22.906], [6.211, 23.464, 22.88], [4.043, 27.558, 22.892], [6.204, 26.193, 22.876], [4.04, 30.288, 22.913], [6.206, 28.927, 22.874], [4.045, 13.923, 22.916], [6.211, 31.653, 22.892], [3.353, 15.285, 25.097], [5.526, 13.921, 25.097], [3.353, 18.012, 25.097], [5.526, 16.649, 25.097], [3.353, 20.74, 25.097], [5.526, 19.376, 25.097], [3.353, 23.468, 25.097], [5.526, 22.104, 25.097], [3.353, 26.195, 25.097], [5.526, 24.832, 25.097], [3.353, 28.923, 25.097], [5.526, 27.559, 25.097], [3.353, 31.65, 25.097], [5.526, 30.287, 25.097], [4.077, 16.649, 27.225], [6.251, 15.285, 27.225], [4.077, 19.376, 27.225], [6.251, 18.012, 27.225], [4.077, 22.104, 27.225], [6.251, 20.74, 27.225], [4.077, 24.832, 27.225], [6.251, 23.468, 27.225], [4.077, 27.559, 27.225], [6.251, 26.195, 27.225], [4.077, 30.287, 27.225], [6.251, 28.923, 27.225], [4.077, 13.921, 27.225], [6.251, 31.65, 27.225]]}, "structure_relaxed_by_DFT": {"cell_angstrom": [[4.347, 0.0, 0.0], [0.0, 19.093, 0.0], [0.0, 0.0, 32.725]], "elements": ["F", "F", "F", "F", "F", "F", "Y", "Y", "Y", "Y", "Y", "Y", "F", "F", "F", "F", "F", "F", "F", "F", "F", "F", "F", "F", "F", "F", "F", "F", "F", "F", "Y", "Y", "Y", "Y", "Y", "Y", "F", "F", "F", "F", "F", "F", "F", "F", "F", "F", "F", "F", "F", "F", "F", "F", "F", "F", "Y", "Y", "Y", "Y", "Y", "Y", "F", "F", "F", "F", "F", "F", "F", "F", "F", "F", "F", "F", "F", "F", "F", "F", "F", "F", "Y", "Y", "Y", "Y", "Y", "Y", "F", "F", "F", "F", "F", "F", "F", "F", "F", "F", "F", "F", "Ru", "Ru", "Ru", "Ru", "Ru", "Ru", "Ru", "Ru", "Ru", "Ru", "Ru", "Ru", "Ru", "Ru", "Ru", "Ru", "Ru", "Ru", "Ru", "Ru", "Ru", "Ru", "Ru", "Ru", "Ru", "Ru", "Ru", "Ru", "Ru", "Ru", "Ru", "Ru", "Ru", "Ru", "Ru", "Ru", "Ru", "Ru", "Ru", "Ru", "Ru", "Ru", "Ru", "Ru", "Ru", "Ru", "Ru", "Ru", "Ru", "Ru", "Ru", "Ru", "Ru", "Ru", "Ru", "Ru"], "positions_angstrom": [[3.74, 1.011, 5.5], [3.74, 7.376, 5.5], [3.74, 13.74, 5.5], [2.777, 4.194, 5.5], [2.777, 10.558, 5.5], [2.777, 16.922, 5.5], [3.997, 5.563, 6.757], [3.997, 11.927, 6.757], [3.997, 18.291, 6.757], [2.52, 2.38, 6.757], [2.52, 8.745, 6.757], [2.52, 15.109, 6.757], [0.452, 3.318, 6.714], [0.452, 9.683, 6.714], [0.452, 16.047, 6.714], [1.718, 0.136, 6.714], [1.718, 6.5, 6.714], [1.718, 12.865, 6.714], [2.73, 4.236, 8.074], [2.73, 10.6, 8.074], [2.73, 16.964, 8.074], [3.788, 1.054, 8.074], [3.788, 7.418, 8.074], [3.788, 13.782, 8.074], [1.644, 2.139, 8.891], [1.644, 8.503, 8.891], [1.644, 14.868, 8.891], [0.527, 5.321, 8.892], [0.527, 11.685, 8.892], [0.527, 18.05, 8.892], [0.281, 0.831, 10.19], [0.281, 7.196, 10.19], [0.281, 13.56, 10.19], [1.89, 4.013, 10.19], [1.89, 10.378, 10.19], [1.89, 16.742, 10.19], [3.969, 3.042, 10.198], [3.969, 9.407, 10.198], [3.969, 15.771, 10.198], [2.55, 6.225, 10.198], [2.55, 12.589, 10.198], [2.55, 18.953, 10.198], [0.514, 5.308, 11.468], [0.514, 11.672, 11.468], [0.514, 18.037, 11.468], [1.66, 2.126, 11.468], [1.66, 8.49, 11.468], [1.66, 14.855, 11.468], [3.84, 1.058, 12.338], [3.838, 7.42, 12.338], [3.839, 13.781, 12.34], [2.683, 4.241, 12.337], [2.685, 10.599, 12.34], [2.681, 16.966, 12.34], [4.073, 5.531, 13.609], [4.073, 11.89, 13.611], [4.07, 18.258, 13.608], [2.452, 2.348, 13.607], [2.453, 8.711, 13.61], [2.454, 15.074, 13.608], [0.377, 3.323, 13.607], [0.382, 9.68, 13.61], [0.375, 16.044, 13.602], [1.801, 0.139, 13.602], [1.8, 6.503, 13.611], [1.8, 12.858, 13.607], [2.701, 4.234, 14.902], [2.71, 10.581, 14.912], [2.706, 16.949, 14.912], [3.82, 1.048, 14.907], [3.828, 7.414, 14.906], [3.818, 13.76, 14.91], [1.625, 2.133, 15.732], [1.636, 8.487, 15.756], [1.621, 14.846, 15.722], [0.549, 5.316, 15.746], [0.559, 11.658, 15.741], [0.557, 18.038, 15.715], [0.306, 0.813, 17.036], [0.311, 7.18, 17.043], [0.311, 13.524, 17.039], [1.877, 4.003, 17.034], [1.884, 10.35, 17.05], [1.867, 16.711, 17.036], [3.923, 3.066, 17.064], [3.921, 9.391, 17.086], [3.929, 15.75, 17.069], [2.62, 6.235, 17.068], [2.617, 12.555, 17.072], [2.584, 18.968, 17.069], [0.63, 5.37, 18.311], [0.597, 11.651, 18.293], [0.527, 18.04, 18.225], [1.593, 2.196, 18.274], [1.579, 8.505, 18.329], [1.634, 14.816, 18.243], [3.35, 15.295, 20.821], [5.519, 13.944, 20.801], [3.342, 18.007, 20.816], [5.523, 16.652, 20.834], [3.351, 20.72, 20.825], [5.521, 19.368, 20.829], [3.342, 23.453, 20.82], [5.52, 22.074, 20.792], [3.345, 26.185, 20.824], [5.51, 24.814, 20.767], [3.346, 28.935, 20.819], [5.513, 27.557, 20.751], [3.342, 31.663, 20.818], [5.514, 30.303, 20.773], [4.028, 16.644, 22.922], [6.204, 15.288, 22.902], [4.029, 19.379, 22.918], [6.208, 18.008, 22.903], [4.027, 22.102, 22.907], [6.204, 20.734, 22.902], [4.023, 24.833, 22.903], [6.206, 23.463, 22.879], [4.025, 27.554, 22.893], [6.202, 26.19, 22.876], [4.024, 30.282, 22.906], [6.204, 28.927, 22.871], [4.029, 13.917, 22.906], [6.204, 31.65, 22.884], [3.35, 15.283, 25.065], [5.524, 13.919, 25.065], [3.35, 18.01, 25.065], [5.524, 16.646, 25.065], [3.35, 20.738, 25.065], [5.524, 19.374, 25.065], [3.35, 23.466, 25.065], [5.524, 22.102, 25.065], [3.35, 26.193, 25.065], [5.524, 24.829, 25.065], [3.35, 28.921, 25.065], [5.524, 27.557, 25.065], [3.35, 31.648, 25.065], [5.524, 30.284, 25.065], [4.074, 16.646, 27.193], [6.248, 15.283, 27.193], [4.074, 19.374, 27.193], [6.248, 18.01, 27.193], [4.074, 22.102, 27.193], [6.248, 20.738, 27.193], [4.074, 24.829, 27.193], [6.248, 23.466, 27.193], [4.074, 27.557, 27.193], [6.248, 26.193, 27.193], [4.074, 30.284, 27.193], [6.248, 28.921, 27.193], [4.074, 13.919, 27.193], [6.248, 31.648, 27.193]]}, "run_times": ["search of a film's placings with PET-MAD (152 atoms): 60 s on 16 vCPUs (Intel Xeon).", "r²SCAN+rVV10 relaxation of a slab, 5 runs (56 to 152 atoms): 64 to 626 s each on 16 vCPUs (AMD EPYC, Intel Xeon).", "r²SCAN+rVV10 levels of a slab (152 atoms): 164 s on 16 vCPUs (Intel Xeon)."]}